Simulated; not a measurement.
{"material": "amorphous SiO₂/largely crystalline HfO₂ with an oxide layer of 50% Nb and 50% Ta", "family": "dipole layers between amorphous silica and largely crystalline hafnia", "design": {"dopant": "Nb", "codopant": "Ta", "share": 50}, "added_cations_1e14_per_cm2": {"Nb": 3.63, "Ta": 3.63}, "method": "Learned potentials made this structure. NEP89 quenched the two films, and PET-MAD relaxed them, and then, with every mass set to 25 u, melted the middle of the stack at 5000 K, held it at 3200 K for 4.5 ps, cooled it to 1400 K in 9 ps and then to 100 K, and relaxed it. r²SCAN at 500 eV (PAW, Γ point, dipole correction) then relaxed it for up to 12 steps, towards 0.12 eV/Å. Atoms tagged 0 stayed where the potentials put them, and those tagged 2 moved as one body. The undoped stacks' and crystalline oxides' values were calculated beforehand in the DFT code, with the same PAW files. A threshold shift is the vacuum step of a blank, which is the same stack with a layer of HfO₂, less this stack's.", "check_against_measurements": "This method missed its check: for six elements, differences between mean shifts were 0.32 V off, where 0.25 was allowed and predicting no change gives 0.44. That supports a large change's direction, and not its size. The other quantities are unchecked. No measured shift was compared for Nb.", "limits": "There is no silicon channel, gate metal or fixed charge, and the layer was put at the interface by hand. The potentials have no explicit long-range electrostatics. PET-MAD's energies favour large dipoles more than r²SCAN's do, so it probably exaggerates differences between layers. The slab's free faces can set its gap. The melt's height is fixed by an assumed volume for each oxide, which the added thickness mostly repeats.", "note": "This is one small glass. Its step scatters from glass to glass by 0.6 to 1.2 V, depending on the layer, so only the mean of many is a prediction. A state's shares are as the DFT code divides it among the atoms, and another division would give other shares.", "zero_of_the_shifts": "The blank only adds HfO₂ to HfO₂, which should shift nothing, yet its vacuum step lies 0.26 ± 0.05 V from that of the stack with no layer, for an unknown cause. So the zero of these shifts is unsure by about that much, and those from the blank were mostly more negative than the measured ones. This layer's mean shift is negative from the blank and positive from the stack with no layer, so the calculation doesn't show which way it moves a threshold.", "threshold_shift_of_all_cells_V": {"mean": -0.201, "standard_error": 0.067, "cells": 128, "mean_from_the_stack_with_no_layer": 0.063}, "r2SCAN": {"vacuum_step_hafnia_less_silica_eV": -0.829, "slab_gap_eV": 2.774, "highest_filled_state_shares": {"O": 0.95, "Si": 0.0, "Hf": 0.05, "Ta": 0.0, "Nb": 0.0}, "lowest_empty_state_shares": {"O": 0.32, "Si": 0.01, "Hf": 0.01, "Ta": 0.04, "Nb": 0.62}, "threshold_shift_V": -1.116, "largest_force_left_eV_per_angstrom": 0.092, "dopants": {"Nb": {"effective_coordination_number": 4.75, "oxygen_bond_angstrom": 1.928, "share_of_its_oxygens_on_Si": 0.4, "share_of_its_oxygens_on_Hf": 0.5}, "Ta": {"effective_coordination_number": 5.26, "oxygen_bond_angstrom": 1.959, "share_of_its_oxygens_on_Si": 0.25, "share_of_its_oxygens_on_Hf": 0.6}}, "Si_O_Si_bridges": 41, "oxygens_on_one_Si": 14, "O_O_bonds": 0}, "structure_from_the_learned_potentials": {"cell_angstrom": [10.5, 10.5, 30.0], "elements": "O O O O O Si Si O Si Si Si Si O O O O O O Si O O O Si O Si Si O Si Si O O O O O O Si O O O O Si O O O O Si Si Si O O O Si Si Si O O O O O O O Si O O O Si O O Si Si O O Hf Hf O Hf Hf O Hf O O O O O Hf O O O O Hf O O Hf Hf Hf Hf Hf O Hf O O Hf Hf O O O O O O O O Hf O O Hf O Hf O O O O O Hf O O Hf O O O O O Hf O O O O Hf O Hf O O O Hf O Ta O Ta O O O Nb O Nb O Nb O O O O O O O Ta O O O O Ta O Nb O O", "tags": "1110001010101101001111000100110001011100111010110101001111011100011100002121211222111211111221211111222121112222222222212111111221222111211212221111111111111111111111111111", "positions_angstrom": [[7.305, 0.799, 9.582], [1.004, 7.994, 9.445], [10.141, 8.544, 12.589], [3.056, 2.138, 5.393], [9.836, 2.84, 7.685], [6.588, 8.017, 8.642], [9.738, 6.936, 12.472], [6.633, 6.939, 7.438], [2.606, 8.253, 9.326], [5.746, 5.693, 6.95], [7.653, 5.357, 13.307], [9.728, 3.36, 6.131], [9.204, 9.606, 10.456], [9.162, 2.22, 14.481], [7.892, 8.933, 8.488], [2.242, 1.126, 11.977], [4.562, 0.267, 6.56], [6.863, 2.815, 7.626], [5.776, 6.529, 11.424], [0.359, 2.988, 12.252], [7.105, 1.865, 12.042], [6.389, 7.249, 10.087], [1.737, 2.535, 6.226], [1.404, 1.349, 7.302], [3.181, 6.99, 6.806], [0.607, 6.501, 9.975], [0.522, 5.616, 8.635], [4.098, 9.515, 7.427], [9.322, 9.845, 12.018], [10.022, 8.448, 15.511], [2.936, 9.624, 8.578], [5.341, 8.984, 8.316], [10.031, 4.957, 6.256], [10.224, 0.623, 12.215], [1.696, 6.51, 6.404], [0.75, 1.628, 11.478], [0.372, 6.489, 13.557], [1.749, 6.077, 11.062], [3.284, 7.019, 8.44], [5.412, 4.876, 8.311], [2.674, 0.355, 13.34], [0.568, 1.667, 9.852], [4.264, 5.944, 11.326], [1.871, 3.975, 6.995], [6.389, 1.531, 14.466], [6.883, 3.196, 6.031], [0.57, 4.251, 16.215], [10.018, 3.319, 13.621], [3.531, 8.483, 6.304], [0.703, 3.855, 14.635], [0.426, 2.668, 5.27], [3.003, 6.896, 11.697], [5.512, 3.273, 8.426], [0.095, 1.511, 8.258], [9.773, 6.486, 10.911], [6.626, 5.289, 12.043], [3.204, 8.261, 10.816], [4.608, 6.648, 15.122], [6.562, 4.777, 5.901], [5.337, 0.396, 11.322], [7.887, 9.919, 12.709], [8.438, 10.232, 9.2], [9.449, 0.382, 8.16], [4.343, 6.039, 6.226], [8.344, 2.953, 5.423], [6.345, 1.518, 10.668], [5.585, 2.746, 9.939], [2.841, 7.455, 13.232], [0.892, 5.282, 7.096], [4.426, 1.811, 6.184], [4.299, 2.592, 7.607], [5.72, 2.302, 5.336], [7.39, 1.814, 24.299], [0.332, 3.118, 20.555], [2.137, 0.67, 24.719], [0.412, 8.715, 20.463], [3.889, 1.821, 24.299], [5.535, 9.396, 21.119], [5.615, 0.934, 18.609], [2.134, 5.924, 24.727], [0.386, 3.074, 22.72], [9.137, 8.364, 24.668], [3.627, 6.391, 20.389], [1.946, 8.238, 18.896], [3.738, 5.463, 16.528], [5.641, 0.67, 24.722], [3.777, 7.166, 17.72], [0.938, 2.734, 16.96], [6.956, 0.884, 20.149], [7.385, 2.906, 20.373], [5.724, 5.72, 17.379], [0.384, 5.599, 22.912], [3.884, 7.074, 24.297], [10.458, 1.035, 18.223], [9.137, 9.732, 23.19], [5.28, 5.177, 19.432], [7.39, 9.03, 20.493], [5.949, 4.375, 21.079], [7.728, 5.344, 16.677], [9.138, 6.845, 17.924], [9.134, 5.922, 24.73], [0.386, 1.817, 24.3], [5.638, 9.735, 23.194], [7.214, 7.562, 16.486], [5.636, 5.926, 24.726], [2.188, 9.404, 21.082], [9.196, 9.7, 21.088], [1.928, 4.345, 20.937], [7.389, 0.349, 22.902], [5.636, 3.112, 24.674], [9.137, 3.109, 24.682], [2.136, 9.738, 23.19], [2.133, 8.365, 24.662], [0.386, 8.325, 22.71], [7.387, 7.071, 24.299], [0.386, 0.352, 22.904], [9.136, 4.481, 23.207], [7.396, 3.072, 22.721], [5.633, 8.366, 24.668], [5.791, 7.288, 19.487], [3.887, 8.326, 22.71], [0.428, 6.756, 20.262], [8.844, 8.791, 17.12], [9.198, 2.219, 19.357], [10.056, 9.527, 18.648], [3.884, 8.369, 20.544], [8.945, 4.408, 13.08], [7.391, 8.321, 22.712], [3.886, 5.598, 22.914], [6.226, 9.302, 14.437], [3.89, 0.352, 22.906], [5.636, 4.486, 23.204], [2.138, 3.111, 24.674], [1.131, 1.505, 19.727], [9.075, 4.268, 21.04], [7.484, 3.288, 16.63], [0.385, 7.073, 24.296], [0.228, 4.565, 19.047], [2.006, 5.615, 19.402], [9.135, 0.665, 24.72], [4.59, 9.053, 16.38], [7.388, 5.598, 22.913], [2.134, 4.484, 23.203], [3.888, 3.074, 22.717], [5.679, 7.885, 17.606], [7.113, 9.157, 18.422], [2.823, 9.048, 17.423], [1.743, 0.107, 17.175], [7.606, 4.866, 18.937], [3.562, 4.599, 18.478], [2.746, 2.06, 16.36], [8.375, 7.234, 20.465], [6.238, 0.308, 13.052], [4.115, 10.088, 13.392], [9.163, 5.839, 19.568], [1.528, 9.805, 13.767], [4.313, 9.56, 18.786], [2.192, 8.079, 15.839], [5.568, 7.679, 12.581], [8.276, 6.86, 13.098], [9.595, 4.772, 16.403], [3.608, 3.587, 15.814], [7.764, 1.718, 15.798], [1.684, 5.337, 16.72], [3.878, 1.536, 17.641], [6.532, 0.796, 16.962], [7.089, 5.223, 14.789], [0.993, 8.125, 14.392], [9.056, 0.439, 16.683], [4.748, 8.248, 14.183], [2.757, 1.323, 14.648], [5.843, 2.906, 19.034]]}, "structure_after_r2SCAN": {"cell_angstrom": [10.5, 10.5, 30.0], "elements": "O O O O O Si Si O Si Si Si Si O O O O O O Si O O O Si O Si Si O Si Si O O O O O O Si O O O O Si O O O O Si Si Si O O O Si Si Si O O O O O O O Si O O O Si O O Si Si O O Hf Hf O Hf Hf O Hf O O O O O Hf O O O O Hf O O Hf Hf Hf Hf Hf O Hf O O Hf Hf O O O O O O O O Hf O O Hf O Hf O O O O O Hf O O Hf O O O O O Hf O O O O Hf O Hf O O O Hf O Ta O Ta O O O Nb O Nb O Nb O O O O O O O Ta O O O O Ta O Nb O O", "tags": "1110001010101101001111000100110001011100111010110101001111011100011100002121211222111211111221211111222121112222222222212111111221222111211212221111111111111111111111111111", "positions_angstrom": [[7.294, 0.83, 9.501], [1.023, 8.001, 9.459], [10.248, 8.601, 12.536], [3.056, 2.138, 5.393], [9.836, 2.84, 7.685], [6.588, 8.017, 8.642], [9.821, 6.997, 12.465], [6.633, 6.939, 7.438], [2.622, 8.255, 9.326], [5.746, 5.693, 6.95], [7.77, 5.425, 13.283], [9.728, 3.36, 6.131], [9.154, 9.66, 10.481], [9.316, 2.322, 14.43], [7.892, 8.933, 8.488], [2.359, 1.188, 11.884], [4.562, 0.267, 6.56], [6.863, 2.815, 7.626], [5.844, 6.557, 11.433], [0.48, 3.056, 12.197], [7.209, 1.899, 11.967], [6.429, 7.253, 10.079], [1.737, 2.535, 6.226], [1.404, 1.349, 7.302], [3.181, 6.99, 6.806], [0.648, 6.498, 9.973], [0.522, 5.616, 8.635], [4.098, 9.515, 7.427], [9.415, 9.919, 12.022], [10.204, 8.523, 15.467], [2.936, 9.624, 8.578], [5.341, 8.984, 8.316], [10.031, 4.957, 6.256], [10.352, 0.676, 12.171], [1.696, 6.51, 6.404], [0.853, 1.69, 11.43], [0.467, 6.55, 13.528], [1.821, 6.074, 11.027], [3.284, 7.019, 8.44], [5.412, 4.876, 8.311], [2.779, 0.433, 13.262], [0.603, 1.71, 9.82], [4.344, 5.946, 11.335], [1.871, 3.975, 6.995], [6.501, 1.629, 14.408], [6.883, 3.196, 6.031], [0.733, 4.353, 16.139], [10.164, 3.421, 13.57], [3.531, 8.483, 6.304], [0.864, 3.965, 14.557], [0.426, 2.668, 5.27], [3.074, 6.89, 11.675], [5.512, 3.273, 8.426], [0.095, 1.511, 8.258], [9.829, 6.507, 10.918], [6.734, 5.34, 12.033], [3.255, 8.258, 10.798], [4.772, 6.691, 15.045], [6.562, 4.777, 5.901], [5.439, 0.4, 11.307], [8.055, 10.047, 12.839], [8.423, 10.243, 9.188], [9.449, 0.382, 8.16], [4.343, 6.039, 6.226], [8.344, 2.953, 5.423], [6.392, 1.548, 10.63], [5.581, 2.767, 9.945], [2.932, 7.463, 13.201], [0.892, 5.282, 7.096], [4.426, 1.811, 6.184], [4.299, 2.592, 7.607], [5.72, 2.302, 5.336], [7.548, 1.893, 24.186], [0.504, 3.181, 20.453], [2.296, 0.749, 24.606], [0.572, 8.805, 20.364], [4.048, 1.899, 24.186], [5.685, 9.508, 20.995], [5.756, 1.037, 18.56], [2.292, 6.003, 24.614], [0.545, 3.152, 22.607], [9.296, 8.442, 24.555], [3.774, 6.479, 20.285], [2.101, 8.36, 18.785], [3.897, 5.524, 16.451], [5.8, 0.749, 24.609], [3.926, 7.246, 17.632], [1.107, 2.84, 16.871], [7.124, 0.998, 20.065], [7.548, 2.999, 20.274], [5.873, 5.807, 17.314], [0.543, 5.678, 22.799], [4.043, 7.153, 24.184], [10.601, 1.114, 18.121], [9.296, 9.81, 23.077], [5.42, 5.267, 19.356], [7.554, 9.114, 20.412], [6.113, 4.467, 20.977], [7.897, 5.432, 16.636], [9.304, 6.925, 17.834], [9.293, 6.001, 24.617], [0.545, 1.896, 24.187], [5.797, 9.814, 23.081], [7.369, 7.635, 16.406], [5.795, 6.005, 24.613], [2.349, 9.495, 20.971], [9.359, 9.791, 20.979], [2.095, 4.404, 20.837], [7.548, 0.428, 22.789], [5.795, 3.191, 24.561], [9.296, 3.187, 24.569], [2.295, 9.816, 23.077], [2.292, 8.444, 24.55], [0.544, 8.404, 22.597], [7.546, 7.15, 24.186], [0.544, 0.431, 22.791], [9.295, 4.56, 23.094], [7.555, 3.15, 22.608], [5.792, 8.445, 24.556], [5.939, 7.377, 19.413], [4.046, 8.405, 22.598], [0.609, 6.846, 20.134], [8.995, 8.872, 17.048], [9.362, 2.306, 19.26], [10.212, 9.615, 18.552], [4.046, 8.454, 20.45], [9.089, 4.514, 13.034], [7.55, 8.4, 22.599], [4.044, 5.677, 22.801], [6.322, 9.364, 14.377], [4.049, 0.431, 22.793], [5.795, 4.565, 23.091], [2.297, 3.19, 24.561], [1.292, 1.572, 19.616], [9.245, 4.356, 20.931], [7.667, 3.362, 16.581], [0.544, 7.152, 24.183], [0.399, 4.633, 18.946], [2.172, 5.671, 19.31], [9.294, 0.744, 24.607], [4.762, 9.107, 16.28], [7.547, 5.677, 22.8], [2.292, 4.563, 23.09], [4.047, 3.153, 22.604], [5.834, 7.955, 17.531], [7.273, 9.238, 18.344], [2.983, 9.155, 17.333], [1.878, 0.197, 17.059], [7.785, 4.96, 18.838], [3.719, 4.666, 18.388], [2.889, 2.143, 16.264], [8.566, 7.326, 20.366], [6.338, 0.37, 13.037], [4.214, 10.166, 13.355], [9.351, 5.92, 19.489], [1.646, 9.867, 13.668], [4.48, 9.62, 18.665], [2.406, 8.181, 15.721], [5.647, 7.739, 12.547], [8.362, 6.944, 13.099], [9.755, 4.862, 16.332], [3.763, 3.66, 15.727], [7.902, 1.804, 15.728], [1.843, 5.443, 16.646], [4.022, 1.576, 17.531], [6.677, 0.899, 16.916], [7.221, 5.262, 14.763], [1.144, 8.186, 14.318], [9.196, 0.516, 16.589], [4.827, 8.317, 14.164], [2.832, 1.441, 14.533], [5.999, 3.006, 18.936]]}, "run_times": ["melt and quench of 2 cells with the learned potential PET-MAD, 64 runs (172 atoms): 2,566 to 5,999 s each on 4 vCPUs (AMD EPYC, Intel Xeon).", "r²SCAN relaxation, 128 runs (172 atoms): 135 to 1,030 s each on 16 vCPUs (AMD EPYC, Intel Xeon).", "HSE06 single point, 4 runs (172 atoms): 442 to 1,088 s each on 16 vCPUs (AMD EPYC, Intel Xeon)."]}